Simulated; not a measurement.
{"formula": "YCl3", "space_group": "C2/m", "property": "relaxed structure and ground state", "method": {"name": "vdW-DF3-opt2", "program": "VASP 6.6.1", "in_general": "The crystal is relaxed with density functional theory in VASP, a plane-wave PAW code, using vdW-DF3-opt2, a nonlocal van der Waals functional, with spin. DFT starts from a learned potential's guess (PET-MAD or PET-OMat) where that lies near the starting structure, and from the starting structure too where the guess goes far. A few collinear magnetic orders are tried wherever a moment survives, and the relaxation keeps the starting symmetry unless such an order lowers it. All this is at 0 K, for perfectly ordered crystals, without zero-point energy, spin–orbit coupling or a Hubbard U. VASP gives the energies, forces and stresses, and our own optimiser moves the atoms and the cell, with the stress corrected for the finite cutoff."}, "values": {"volume_Å3_per_atom": 29.55, "density_g_per_cm3": 2.74, "formation_energy_eV_per_atom": -2.5, "band_gap_eV": 4.4, "least_direct_gap_eV": 4.51, "magnetic_order": "none"}, "structure": {"cell": {"a": 6.85, "b": 11.747, "c": 6.302, "beta": 111.22}, "sites": [["Y", "4g", 0, 0.167, 0], ["Cl", "4i", 0.222, 0, 0.2551], ["Cl", "8j", 0.2402, 0.1765, 0.7537]], "relaxed_in": "vdW-DF3-opt2", "starting_structure": "a measured one from the Crystallography Open Database", "before_relaxation": {"space_group": "C2/m", "cell": {"a": 6.92, "b": 11.94, "c": 6.44, "beta": 111}, "sites": [["Y", "4g", 0, 0.166, 0], ["Cl", "4i", 0.211, 0, 0.247], ["Cl", "8j", 0.229, 0.179, 0.76]]}}, "measured": ["Measured at an unlisted temperature: a = 6.920 Å, b = 11.940 Å, c = 6.440 Å and β = 111.00° (Templeton and Carter, Journal of Physical Chemistry 58, 940, 1954; COD 1528118). The relaxed volume is 4.8% smaller. In the measured cell, the relaxed fractional coordinates put every atom within 0.11 Å of its measured place."], "notes_on_the_results": {"notes": ["Relaxed YCl₃: space group C2/m, 8 atoms in the primitive cell, 29.55 Å³ per atom, 2.74 g/cm³", "Neighbours: Y has 6 Cl at 2.64 Å [YCl₆ octahedron, angles 83 to 93°]. Cl1 has 2 Y at 2.64 Å (96° apart). Cl2 has 2 Y at 2.64 Å (97° apart). The shortest Y–Y distance is 3.92 Å.", "The strongest bonds, judged by their lengths, form layers, and the shortest contact between those is Cl–Cl at 3.67 Å.", "Formation energy: −2.500 eV per atom, from hcp Y (space group P6_3/mmc) and Cl₂ molecules.", "Magnetism: no moments survive from a start with parallel spins.", "Band gap (vdW-DF3-opt2): 4.40 eV, indirect, from Γ to the zone-boundary point k = (0, 1, 0). The least direct gap is 4.51 eV, at the zone-boundary point k = (0, 1, 0). Here k is in the reciprocal axes of the conventional cell."]}, "run_times": {"this_calculation": ["VASP, vdW-DF3-opt2 single point (8 atoms, 3×3×3 k-mesh, spin-polarised, light settings): 37 s on 16 vCPUs (AMD EPYC).", "The learned potential PET-OMat, finite-difference Hessian to precondition DFT's relaxation, 2 runs (8 atoms): 10 to 11 s each on 4 vCPUs (AMD EPYC).", "VASP, vdW-DF3-opt2 relaxation, 2 runs (8 atoms): 3.5 min (96 k-points, 4 steps) and 5.0 min (3×3×3 k-mesh, 8 steps) on 16 vCPUs (AMD EPYC).", "VASP, vdW-DF3-opt2 single point with band energies (8 atoms, 36 k-points, bands at 107 k-points): 1.8 min on 16 vCPUs (AMD EPYC).", "Together these used 2.9 vCPU-hours."]}}